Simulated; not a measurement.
{"formula": "W10Si3B3", "space_group": "Fmm2", "property": "optical response and colour of a metal", "method": {"name": "r²SCAN", "program": "dft", "known_error": "In our tests on 21 metals, its reflectance near 633 nm missed the measured one by 4 percentage points in the median, but by 19 to 28 in copper, TiN and AuAl₂, and in an earlier test by 38 in VN."}, "notes": ["The spectrum is that of independent particles, without local fields or spin–orbit coupling. The free electrons' damping isn't calculated, but taken as 0.1 eV. The transitions between bands are smeared by 0.1 eV, and their lifetimes, which would smooth peaks and dips, are left out.", "A reflectance is a flat surface's at normal incidence, and the colour is that of its mirror reflection in daylight. They and ε are means over polarisations. The film is free-standing and has that mean ε, and the sunlight is AM1.5G. The sphere is far smaller than the wavelength, and a value for a range is a mean over photon energy.", "The lowest plasmon is taken as the first energy at which ε₁ rises through zero with an ε₂ under 2, or under 5 if that zero is sharp."], "values": {"unscreened_plasma_energy_of_free_electrons_eV": 4.21, "least_unscreened_plasma_energy_over_polarisations_eV": 3.9, "polarisation_of_plasmon_and_onset": "along c", "lowest_plasmon_eV": null, "interband_onset_eV": null, "reflectance_percent": {"450 nm": 51, "550 nm": 62, "633 nm": 70, "650 nm": 70}, "permittivity_at_633_nm": {"ε1": -15, "ε2": 22}, "interband_ε2": {"0.5 eV": 165, "0.75 eV": 91, "1 eV": 62, "1.25 eV": 41, "1.5 eV": 33, "2 eV": 21, "3 eV": 12, "5 eV": 12}, "plasmonic_quality_−ε1/ε2_at_633_nm": 0.66, "colour_CIELAB": {"L*": 83, "a*": 2, "b*": 11, "C*": 11}, "sunlight_absorbed_by_an_opaque_piece_percent": 31, "daylight_through_a_10_nm_film_percent": 25, "width_of_hyperbolic_range_eV": 0.0, "absorption_of_a_small_sphere_in_water_um2_per_um3": {"400 to 700 nm": 17, "700 to 1350 nm": 3.1}, "mean_interband_ε2_from_800_to_2500_nm": 70}, "structure": {"cell": {"a": 8.618, "b": 11.075, "c": 8.774}, "sites": [["W", "8c", 0, 0.1411, 0], ["W", "8c", 0, 0.1449, 0.3076], ["W", "8d", 0.243, 0, 0.9073], ["W", "16e", 0.1713, 0.1424, 0.6659], ["Si", "4a", 0, 0, 0.5312], ["Si", "8b", 0.25, 0.25, 0.4142], ["B", "4a", 0, 0, 0.7907], ["B", "8d", 0.1239, 0, 0.1578]], "relaxed_in": "r²SCAN", "starting_structure": "a calculated one from the Alexandria database"}, "ground_state": {"method": "r²SCAN", "program": "dft", "energy_above_hull_meV_per_atom": 64, "magnetic_order": "none"}, "notes_on_the_results": {"notes": ["The free electrons' plasma energy is 4.21 eV (4.2 along a, 3.9 along b and 4.5 along c). The plasmon is given for light polarised along c, where the crystal conducts best. That polarisation's ε₁ first rises through zero at 3.09 eV, but with an ε₂ of 11 that is too damped to count as a plasmon. That polarisation has no plasmon up to 24 eV.", "For light polarised along c, the ε₂ of the transitions between bands is already over 1 at 0.3 eV, the lowest energy that is looked at, so no onset is given.", "The absorption of a small sphere of it in water has no strong, clear peak between 0.5 and 5 eV, but rises to 37 μm² per μm³ by 5 eV. The sphere's plasmon needs ε₁ near −3.5 and a small ε₂.", "From 5.93 eV to 6.18 eV, ε₁ is negative for one polarisation and positive for another, and that is the widest of several such stretches. But to count as hyperbolic it has to be larger in size than ε₂ in both, and no such range is 0.05 eV wide. Within that stretch it comes nearest at 6.04 eV, where ε is 0.47 + 11i along a, −0.17 + 11i along b and −0.47 + 12i along c."]}, "run_times": {"this_property": ["r²SCAN single point with independent-particle optics (16 atoms, 288 k-points, 144-point k-mesh for the optics, 199 bands, k·p interpolation between the k-points): 5.1 min on 4 vCPUs (Intel Xeon)."]}}